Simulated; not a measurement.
{"compound": "Na4(C8H6F6NO)4", "formula": "C32H24F24N4Na4O4", "g_per_mol": 1076.5, "ligands_with_charges_guessed_from_their_bond_lengths": {"C8H6F6NO": "C=CCN=C(C=C([O-])C(F)(F)F)C(F)(F)F, bound 2 by 1 F and 1 N and 1 O to 3 metal atoms, 2 by 1 N and 1 O to 3 metal atoms"}, "crystal": "The start is a measured structure (at 150 K, Chi et al., 2000, doi:10.1039/a908328f; COD 7009043). Some of its sites were disordered, and only one of each was kept. As it's used here, it's in P2_1/c and is made of molecules, with 4 C32H24F24N4Na4O4 in a primitive cell.", "method": "Plane-wave PAW DFT in VASP 6.6.1, at 520 eV, without spin–orbit coupling. rev-vdW-DF2 relaxed the crystal, with its cell and in its starting symmetry unless a mode at Γ proved clearly unstable, and the free molecule. r²SCAN-D4, r²SCAN+rVV10 and, in all but the dearest crystals, PBE0-D4 are single points on those structures. The compound is taken to stay this crystal and to evaporate whole: melting, other crystal forms, the loss of a ligand and decomposition weren't calculated, so a value doesn't show that it can be sublimed. Each molecule is in a cube that keeps it over 9 Å from its images, with a dipole correction. The crystal's k-mesh is 2×1×1 for its energies, in a primitive cell of 13.5×15.8×21.3 Å, and repeats over at least 10.5 Å for its relaxation. PBE0's exact exchange is cut off at 7 Å in both phases. No other size of molecule was tried in the vapour. Its vibrations weren't calculated, so it has no vapour pressure, and the crystal's stability is untested.", "known_errors": ["In a check against measurements, rev-vdW-DF2 met our marks for enthalpies and temperatures, but missed our mark for changes between like compounds. They're mostly halides, carbonyls, cyclopentadienyls and β-diketonates, with no amide or alkoxide. Some vibrations, single points and gases' shapes were redone after its first scores.", "On 69 measured crystals the enthalpy's mean error was 13% in rev-vdW-DF2, 13% in r²SCAN-D4, 19% in r²SCAN+rVV10 and 11% in PBE0-D4, with biases of +8%, +3%, +17% and +3%. Part of that is the measurements', as two of one compound differ by 13% on average, in the 39 that have several. In rev-vdW-DF2 the change between 92 like pairs was off by 14 kJ/mol (81% of its mean size), with the right sign in 40 of the 53 changes of 10 kJ/mol or more.", "On 29, the kelvins at which a measured pressure is reached were off by 8%, 12%, 8% and 12%, in that order of methods, and the pressures by a mean 1.0, 1.6, 1.0 and 1.7 powers of ten. For the 16 metal-organics, hypothetical packings included, log10 of the calculated pressure over the measured one averaged +1.2, +1.9, +0.1 and +2.4, and 9 M(acac)3's entropies of sublimation were 12 to 20% too high, which r²SCAN+rVV10's high enthalpies offset.", "Hypothetical packings were off by 24% in 25 enthalpies and 15% in 6 temperatures, in rev-vdW-DF2. The worst temperature, ZrBr4's, was off by -44%.", "A second DFT program, our DFT code, repeated 44 early crystals' static energies on the same structures. It differed by a mean 1.5% in r²SCAN+rVV10, but was always lower in rev-vdW-DF2: by 4 to 7% for compounds with carbon, and by up to 18% for halides.", "In small crystals, 680 eV (six tested) or finer grids (five) moved the static energies by 0.6% at most. Another 3 Å on the least vacuum and the mesh's least repeat (eleven) moved them by up to 0.3%, or 2% in SbI3. A larger cell for the vibrations moved six crystals' entropies by up to 1.6%, and their lowest optical modes by up to 7%, but in 39 whose first cell had forces of over 0.04 eV/Å it moved the entropy by up to 6%, and in 17 of those a low mode by 10 to 58%. ", "For a random 30 early molecules of over 35 atoms, a longer search of the gas's shapes, from another seed, gained at most 0.6 kJ/mol (0.3% of the static energy). "], "spin": {"net_unpaired_electrons": "0", "about": "No other spin of the crystal's own molecule was calculated. The monomer's spin was chosen separately."}, "sublimation": [{"change": "Na4(C8H6F6NO)4, crystal → Na4(C8H6F6NO)4, gas", "static_energy_kJ_per_mol": {"rev-vdW-DF2": 174.0, "r²SCAN-D4": 164.8, "r²SCAN+rVV10": 209.5, "PBE0-D4": 141.3, "range": "68.2 kJ/mol, 40% of their mean size"}, "enthalpy_at_298_K_kJ_per_mol_guessed_as_2RT_less": {"rev-vdW-DF2": 169.1, "r²SCAN-D4": 159.9, "r²SCAN+rVV10": 204.6, "PBE0-D4": 136.4, "range": "68.2 kJ/mol, 41% of their mean size"}}, {"change": "1/4 Na4(C8H6F6NO)4, crystal → NaC8F6H6NO (the monomer), gas", "static_energy_kJ_per_mol": {"rev-vdW-DF2": 160.6, "r²SCAN-D4": 161.8, "r²SCAN+rVV10": 178.4, "PBE0-D4": 148.6, "range": "29.8 kJ/mol, 18% of their mean size"}, "enthalpy_at_298_K_kJ_per_mol_guessed_as_2RT_less": {"rev-vdW-DF2": 155.6, "r²SCAN-D4": 156.8, "r²SCAN+rVV10": 173.4, "PBE0-D4": 143.6, "range": "29.8 kJ/mol, 19% of their mean size"}}], "parts_of_the_first_static_energy_kJ_per_mol": {"parting_the_rigid_molecules_in_rev-vdW-DF2": 201.6, "their_relaxing_in_the_gas_in_rev-vdW-DF2": -27.5, "the_D4_term_of_r²SCAN-D4": 114.2, "the_D4_term_of_PBE0-D4": 181.1}, "in_rev-vdW-DF2": {"mean_bonds_Å": {"measured": {"Na–F": 2.559, "Na–N": 2.437, "Na–O": 2.356, "Na to Na (bridged, and perhaps no bond)": 3.392}, "relaxed_crystal": {"Na–F": 2.582, "Na–N": 2.425, "Na–O": 2.372, "Na to Na (bridged, and perhaps no bond)": 3.419}, "gas": {"Na–F": 2.527, "Na–N": 2.397, "Na–O": 2.357, "Na to Na (bridged, and perhaps no bond)": 3.399}}, "crystal": {"density_g_per_cm3": 1.705, "short_contacts_between_molecules_Å": {"F···H": 2.35, "C···H": 2.67, "F···C": 3.01, "Na···F": 2.74}, "space_group": "P2_1/c", "hall_symbol": "-P 2ybc", "cell_Å_and_degrees": [13.543, 21.306, 15.77, 90.0, 112.811, 90.0], "fractional_sites": "Na 0.7851 0.8298 0.6567; Na 0.6037 0.8023 0.7611; Na 0.6659 0.9502 0.7262; Na 0.8709 0.8508 0.8729; F 0.1293 0.9802 0.6283; F 0.1450 0.8786 0.6169; F 0.0274 0.9314 0.5020; F 0.4198 0.9428 0.9823; F 0.3105 0.9215 0.8414; F 0.3570 0.8475 0.9473; F 0.3249 0.0527 0.4858; F 0.2350 0.9728 0.5071; F 0.2913 0.9721 0.3938; F 0.1923 0.7125 0.9288; F 0.1050 0.6294 0.8585; F 0.1434 0.7032 0.7788; F 0.5556 0.7448 0.5577; F 0.5967 0.8015 0.4598; F 0.4279 0.7816 0.4332; F 0.7547 0.6026 0.8056; F 0.6742 0.6478 0.6713; F 0.6396 0.6792 0.7897; F 0.9811 0.0635 0.8065; F 0.9630 0.9916 0.8992; F 0.7889 0.9997 0.9657; F 0.7791 0.9482 0.0828; F 0.8205 0.0376 0.7982; F 0.8725 0.9097 0.0077; O 0.6060 0.8604 0.6323; O 0.7731 0.7658 0.7748; O 0.8430 0.9181 0.7453; O 0.6977 0.8849 0.8579; N 0.9321 0.8623 0.6175; N 0.4755 0.8430 0.8196; N 0.4845 0.9799 0.6273; N 0.0013 0.7878 0.8381; C 0.8268 0.7214 0.5544; C 0.3662 0.7475 0.6310; C 0.6036 0.0794 0.8065; C 0.1002 0.8398 0.0185; C 0.4407 0.8970 0.5136; C 0.9130 0.6875 0.8139; C 0.9749 0.9629 0.6939; C 0.5905 0.9062 0.9469; C 0.9861 0.9144 0.6352; C 0.4893 0.8797 0.8890; C 0.4232 0.9563 0.5487; C 0.0051 0.7272 0.8342; C 0.8481 0.7752 0.5211; C 0.3876 0.7566 0.7202; C 0.5212 0.0406 0.7660; C 0.1247 0.8605 0.9489; C 0.5242 0.8559 0.5557; C 0.8090 0.7091 0.7870; C 0.9101 0.9603 0.7432; C 0.6817 0.9066 0.9279; C 0.0721 0.9268 0.5959; C 0.3947 0.8981 0.9152; C 0.3189 0.9887 0.4846; C 0.1110 0.6926 0.8502; C 0.5238 0.7959 0.5013; C 0.7208 0.6589 0.7637; C 0.9204 0.0140 0.8109; C 0.7792 0.9411 0.9973; C 0.9517 0.8108 0.5641; C 0.3708 0.8180 0.7598; C 0.4586 0.0383 0.6637; C 0.0929 0.8289 0.8566; H 0.8875 0.6977 0.6133; H 0.7480 0.6991 0.5245; H 0.3327 0.7851 0.5808; H 0.3796 0.7023 0.6046; H 0.6294 0.1126 0.7662; H 0.6479 0.0798 0.8809; H 0.0557 0.7962 0.0133; H 0.1259 0.8651 0.0837; H 0.3807 0.8822 0.4477; H 0.9253 0.6369 0.8186; H 0.0248 0.0044 0.7034; H 0.5950 0.9297 0.0095; H 0.7854 0.7983 0.4628; H 0.4207 0.7184 0.7697; H 0.4969 0.0075 0.8077; H 0.1709 0.9037 0.9566; H 0.9796 0.8263 0.5104; H 0.0141 0.7799 0.6122; H 0.3324 0.8518 0.7034; H 0.3155 0.8109 0.7953; H 0.4807 0.0791 0.6313; H 0.3722 0.0423 0.6490; H 0.0677 0.8660 0.8034; H 0.1643 0.8068 0.8517"}, "gas": {"Na4(C8H6F6NO)4": {"search": "The learned potential OrbMol-v2 relaxed 72 shaken starts, with any groups turned, and no other isomer tried. DFT relaxed the shape that it has in the crystal's start, and the potential's lowest. The second ended lower, by 4.3 kJ/mol.", "ligand_atoms_at_bonding_distance": "Na has 1 F and 1 N and 3 O (×4)", "dipole_D": 0.02, "structure_Å": "Na -1.795 -0.190 1.040; Na 0.284 -1.553 -1.360; Na 1.755 -0.169 1.111; Na -0.243 1.912 -0.791; F -2.807 4.477 4.299; F -4.202 4.253 2.629; F -4.317 2.896 4.363; F 5.557 -1.306 -3.717; F 5.262 -3.031 -2.405; F 4.271 -2.949 -4.373; F 4.171 -4.183 3.340; F 4.129 -4.903 1.256; F 2.674 -5.649 2.710; F -5.425 2.477 -3.292; F -5.189 3.680 -1.480; F -4.125 4.236 -3.330; F -2.078 -3.679 0.760; F -2.212 -2.259 2.431; F -1.575 -4.333 2.795; F -3.462 -1.475 -3.861; F -3.110 -2.303 -1.858; F -1.412 -1.920 -3.198; F 1.445 3.180 4.107; F 2.026 3.219 1.990; F 3.162 2.763 -0.893; F 3.593 2.629 -3.042; F 2.107 1.333 3.113; F 1.517 2.846 -2.346; O 0.007 -1.735 0.961; O -1.515 -0.004 -1.280; O -0.053 1.328 1.472; O 1.561 0.410 -1.153; N -2.953 1.679 1.996; N 2.452 -2.257 -2.102; N 2.888 -2.254 1.449; N -2.387 2.833 -1.343; C -4.928 -0.655 0.522; C 0.234 -4.758 -1.515; C 4.901 0.419 0.887; C -0.207 4.993 0.106; C 1.007 -3.618 2.110; C -3.297 0.978 -2.594; C -1.106 2.742 3.133; C 3.396 -0.101 -2.648; C -2.498 2.571 2.819; C 3.394 -1.538 -2.629; C 2.408 -3.363 1.919; C -3.304 2.330 -2.109; C -4.679 0.044 1.632; C 1.071 -4.203 -2.395; C 4.616 -0.601 1.700; C -1.008 4.760 -0.937; C -0.024 -2.826 1.647; C -2.448 -0.024 -2.170; C -0.054 2.137 2.476; C 2.525 0.713 -1.953; C -3.449 3.553 3.534; C 4.625 -2.198 -3.286; C 3.339 -4.530 2.311; C -4.514 3.175 -2.560; C -1.455 -3.308 1.922; C -2.641 -1.415 -2.788; C 1.364 2.494 2.944; C 2.733 2.229 -2.078; C -4.371 1.519 1.656; C 2.460 -3.723 -2.060; C 4.316 -2.002 1.231; C -2.405 4.205 -0.827; H -4.955 -0.171 -0.459; H -5.127 -1.728 0.550; H -0.772 -5.073 -1.798; H 0.534 -4.928 -0.476; H 5.092 1.424 1.270; H 4.968 0.280 -0.197; H -0.546 4.818 1.132; H 0.806 5.378 -0.022; H 0.731 -4.527 2.637; H -4.042 0.709 -3.338; H -0.855 3.428 3.937; H 4.166 0.390 -3.236; H -4.657 -0.461 2.606; H 0.751 -4.043 -3.432; H 4.555 -0.440 2.783; H -0.649 4.943 -1.957; H -5.067 2.034 2.337; H -4.524 1.942 0.646; H 2.714 -4.028 -1.028; H 3.191 -4.198 -2.734; H 4.991 -2.714 1.734; H 4.509 -2.074 0.145; H -2.699 4.160 0.238; H -3.114 4.878 -1.336"}, "NaC8F6H6NO (the monomer)": {"search": "The learned potential OrbMol-v2 relaxed 32 shaken starts, with its groups turned and its ligands swung about the metal. DFT relaxed the shape that it has in the crystal's start, and the potential's lowest. The second ended lower, by 0.5 kJ/mol.", "net_unpaired_electrons": 0, "ligand_atoms_at_bonding_distance": "Na has 1 C and 1 N and 1 O", "dipole_D": 8.54, "structure_Å": "Na -2.386 -0.090 -1.393; F 0.979 3.347 -1.785; F 1.887 1.685 -2.898; F 2.636 2.210 -0.903; F 1.780 -0.472 2.442; F -0.241 -0.813 3.202; F 0.775 -2.368 2.016; O -0.606 1.047 -1.781; N -1.253 -0.828 0.475; C -2.734 -2.854 -0.935; C 0.767 0.475 0.125; C 0.442 1.123 -1.071; C -0.053 -0.446 0.832; C -2.972 -2.564 0.351; C 1.498 2.090 -1.652; C 0.576 -1.013 2.119; C -2.077 -1.744 1.244; H -3.409 -3.490 -1.508; H -1.806 -2.539 -1.424; H 1.739 0.699 0.552; H -3.867 -2.972 0.833; H -1.517 -2.452 1.884; H -2.714 -1.166 1.944"}}}, "run_times": ["r²SCAN single point on a molecule, to choose its spin, in VASP (92 atoms): 183 s on 32 vCPUs (AMD EPYC).", "rev-vdW-DF2 relaxation of a crystal and its cell in VASP, 2 runs (368 atoms): 9,124 to 10,990 s each on 32 vCPUs (AMD EPYC, Intel Xeon).", "single points on a crystal, up to r²SCAN+rVV10, in VASP (368 atoms): 7,833 s on 32 vCPUs (Intel Xeon).", "single points on a crystal, up to PBE0, in VASP (368 atoms): 36,243 s on 32 vCPUs (AMD EPYC).", "rev-vdW-DF2 single point on a molecule in its crystal's shape, in VASP (92 atoms): 311 s on 32 vCPUs (AMD EPYC).", "a search of a molecule's shapes, with the learned potential OrbMol-v2, 3 runs (23 to 92 atoms): 74 to 1,459 s each on 8 vCPUs (AMD EPYC, Intel Xeon).", "rev-vdW-DF2 relaxation of a molecule in VASP, 2 runs (92 atoms): 3,868 to 4,752 s each on 32 vCPUs (AMD EPYC).", "single points on a molecule, up to r²SCAN+rVV10, in VASP (92 atoms): 1,427 s on 32 vCPUs (AMD EPYC).", "single points on a molecule, up to PBE0, in VASP (92 atoms): 4,722 s on 32 vCPUs (Intel Xeon).", "r²SCAN single point on a molecule, to choose its spin, in VASP (23 atoms): 52 s on 16 vCPUs (AMD EPYC).", "rev-vdW-DF2 relaxation of a molecule in VASP, 2 runs (23 atoms): 904 to 1,690 s each on 16 vCPUs (AMD EPYC, Intel Xeon).", "single points on a molecule, up to r²SCAN+rVV10, in VASP (23 atoms): 350 s on 16 vCPUs (AMD EPYC).", "single points on a molecule, up to PBE0, in VASP (23 atoms): 331 s on 16 vCPUs (AMD EPYC)."]}